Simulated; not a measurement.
{"formula": "RbMgHF2", "space_group": "P4/mmm", "property": "band gap", "method": {"name": "HSE06, without phonons or spin–orbit coupling, but for the values that name the coupling", "program": "dft"}, "structure": {"cell": {"a": 4.076, "c": 4.068}, "sites": [["Rb", "1a", 0, 0, 0], ["Mg", "1d", 0.5, 0.5, 0.5], ["H", "1c", 0.5, 0.5, 0], ["F", "2e", 0, 0.5, 0.5]], "relaxed_in": "r²SCAN", "starting_structure": "a calculated one from the Alexandria database"}, "values": {"band_gap_eV": 6.92, "gap_type": "indirect", "valence_top_at": "R", "conduction_bottom_at": "Z", "least_direct_gap_eV": 7.03, "least_direct_gap_at": "Z", "band_gap_with_spin_orbit_eV": 6.92}, "ground_state": {"method": "r²SCAN", "program": "dft", "energy_above_hull_meV_per_atom": 20, "band_gap_eV": 6.23, "magnetic_order": "none"}, "notes_on_the_results": {"notes": ["Spin–orbit coupling doesn't change the gap in r²SCAN on this structure, and so is taken not to change HSE06's."], "on_the_method": {"known_error": "In our tests on 19 halides to which it gave over 6 eV, HSE06 was 2 eV narrower than the measured gap on average."}}, "run_times": {"this_property": ["HSE06 single point with band energies (5 atoms, 5×5×5 k-mesh, bands at 4 k-points): 6 s on 16 vCPUs (Intel Xeon).", "r²SCAN+SOC single point with band energies (5 atoms, 128 k-points, with a search for the band edges over many further k-points): 6 s on 4 vCPUs (AMD EPYC).", "Together these used 2.0 vCPU-minutes.", "Of these, the runs added for a study of the band edges with spin–orbit coupling (methods run: r²SCAN+SOC) used 24 vCPU-seconds.", "A calculation may also rest on runs that weren't added for it."]}}